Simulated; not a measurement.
{"formula": "Li4TiSnO6", "space_group": "C2", "property": "effective masses", "method": {"name": "r²SCAN without spin–orbit coupling or phonons, as the bare bands' conductivity masses, averaged over each edge's carriers at 300 K", "program": "The DFT code and BoltzTraP2 26.3.1", "known_error": "In our tests against HSE06 with spin–orbit coupling, r²SCAN's mean masses were 8% off for the electrons of 12 semiconductors and 13% off for the holes of nine, which were mostly too light."}, "notes": ["A carrier's mass is the harmonic mean over directions.", "The distance to the next band is the least at one k-point, among the states within 0.1 eV of the edge.", "Coordinates of k are in the reciprocal axes of the conventional cell.", "The remaining notes are on the crystal's structure and ground state.", "In a wide-gap oxide of Ti, V, Nb, Ta, Mo or W, the gap in r²SCAN is typically 0 to 15% below the measured edge of absorption, by our tests."], "values": {"electron_mass_mₑ": 2.5, "electron_masses_by_direction_mₑ": {"at 6° from a": 1.7, "along b": 1.9, "at 6° from the normal to the ab plane": 15}, "electron_density_of_states_mass_mₑ": 3.2, "effective_density_of_conduction_states_at_300_K_per_cm3": 1.4e+20, "conduction_bottom_at": "zone-boundary point k = (0, 0, 0.5)", "distance_to_the_next_conduction_band_eV": 0.32, "hole_mass_mₑ": 2.7, "hole_masses_by_direction_mₑ": {"at 10° from the normal to the ab plane": 1.4, "at 10° from a": 3.6, "along b": 11}, "hole_density_of_states_mass_mₑ": 8.6, "effective_density_of_valence_states_at_300_K_per_cm3": 6.3e+20, "valence_top_at": "zone-boundary point k = (0, 1, 0)", "distance_to_the_next_valence_band_eV": 0.03}, "structure": {"cell": {"a": 5.188, "b": 8.97, "c": 5.151, "beta": 109.72}, "sites": [["Li", "2a", 0, 0, 0], ["Li", "2a", 0, 0.3155, 0], ["Li", "2a", 0, 0.6757, 0], ["Li", "2b", 0, 0.1617, 0.5], ["Ti", "2b", 0, 0.8303, 0.5], ["Sn", "2b", 0, 0.495, 0.5], ["O", "4c", 0.2232, 0.6666, 0.7356], ["O", "4c", 0.2373, 0.8345, 0.2703], ["O", "4c", 0.2441, 0.9802, 0.7309]], "relaxed_in": "r²SCAN", "starting_structure": "a calculated one from the Open Quantum Materials Database"}, "ground_state": {"method": "r²SCAN", "program": "dft", "energy_above_hull_meV_per_atom": 31, "magnetic_order": "none"}, "run_times": {"this_property": ["r²SCAN single point with band energies, 5 runs (12 atoms, 100 k-points): from 7 s (bands at 150 k-points) to 15 s (bands at 320 k-points) on 16 vCPUs (Intel Xeon), summing to 57 s.", "r²SCAN single point with band energies (12 atoms, 100 k-points, bands at 1 k-point): 8 s on 4 vCPUs (Intel Xeon).", "BoltzTraP2, band interpolation and Boltzmann transport (12 atoms, 8 bands, 670 irreducible k-points): 13 s on 4 vCPUs (AMD EPYC).", "Together these used 17 vCPU-minutes."]}}